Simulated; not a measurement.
{"material": "amorphous SiO₂/largely crystalline HfO₂ with an oxide layer of 75% Mo and 25% V", "family": "dipole layers between amorphous silica and largely crystalline hafnia", "design": {"dopant": "V", "codopant": "Mo", "share": 75}, "added_cations_1e14_per_cm2": {"Mo": 5.44, "V": 1.81}, "method": "Learned potentials made this structure. NEP89 quenched the two films, and PET-MAD relaxed them, and then, with every mass set to 25 u, melted the middle of the stack at 5000 K, held it at 3200 K for 4.5 ps, cooled it to 1400 K in 9 ps and then to 100 K, and relaxed it. r²SCAN at 500 eV (PAW, Γ point, dipole correction) then relaxed it for up to 12 steps, towards 0.12 eV/Å. Atoms tagged 0 stayed where the potentials put them, and those tagged 2 moved as one body. The undoped stacks' and crystalline oxides' values were calculated beforehand in the DFT code, with the same PAW files. A threshold shift is the vacuum step of a blank, which is the same stack with a layer of HfO₂, less this stack's.", "check_against_measurements": "This method missed its check: for six elements, differences between mean shifts were 0.32 V off, where 0.25 was allowed and predicting no change gives 0.44. That supports a large change's direction, and not its size. The other quantities are unchecked. No measured shift was compared for Mo. No measured shift was compared for V.", "limits": "There is no silicon channel, gate metal or fixed charge, and the layer was put at the interface by hand. The potentials have no explicit long-range electrostatics. PET-MAD's energies favour large dipoles more than r²SCAN's do, so it probably exaggerates differences between layers. The slab's free faces can set its gap. The melt's height is fixed by an assumed volume for each oxide, which the added thickness mostly repeats.", "note": "This is one small glass. Its step scatters from glass to glass by 0.6 to 1.2 V, depending on the layer, so only the mean of many is a prediction. A state's shares are as the DFT code divides it among the atoms, and another division would give other shares.", "zero_of_the_shifts": "The blank only adds HfO₂ to HfO₂, which should shift nothing, yet its vacuum step lies 0.26 ± 0.05 V from that of the stack with no layer, for an unknown cause. So the zero of these shifts is unsure by about that much, and those from the blank were mostly more negative than the measured ones. This layer's mean shift is negative from the blank and positive from the stack with no layer, so the calculation doesn't show which way it moves a threshold.", "threshold_shift_of_all_cells_V": {"mean": -0.216, "standard_error": 0.086, "cells": 121, "mean_from_the_stack_with_no_layer": 0.033}, "left_out_of_the_mean_because": "the gap was under 0.2 eV", "r2SCAN": {"vacuum_step_hafnia_less_silica_eV": -2.052, "slab_gap_eV": 0.048, "highest_filled_state_shares": {"O": 0.93, "Si": 0.06, "Hf": 0.0, "V": 0.0, "Mo": 0.01}, "lowest_empty_state_shares": {"O": 0.32, "Si": 0.0, "Hf": 0.03, "V": 0.32, "Mo": 0.34}, "threshold_shift_V": 0.444, "largest_force_left_eV_per_angstrom": 0.24, "dopants": {"Mo": {"effective_coordination_number": 3.94, "oxygen_bond_angstrom": 1.787, "share_of_its_oxygens_on_Si": 0.17, "share_of_its_oxygens_on_Hf": 0.38}, "V": {"effective_coordination_number": 3.9, "oxygen_bond_angstrom": 1.734, "share_of_its_oxygens_on_Si": 0.11, "share_of_its_oxygens_on_Hf": 0.67}}, "Si_O_Si_bridges": 45, "oxygens_on_one_Si": 6, "O_O_bonds": 0}, "structure_from_the_learned_potentials": {"cell_angstrom": [10.5, 10.5, 31.0], "elements": "O O O Si O Si O Si O O O Si Si O Si O Si O O Si O O O Si Si O O O Si Si O Si O Si O Si O Si O Si O O Si O Si O O O O Si O O O O O O O O O O Si O Si O Si O O O O O Si O Hf Hf O Hf O O O O O O Hf O Hf Hf O Hf O Hf O O O O O Hf Hf Hf O O Hf O Hf O O O O Hf Hf O O O Hf O O O Hf O O Hf O O O Hf O O O O O O Hf O Hf O O O Hf O O Hf O O Hf O O V O O O Mo O V Mo O O O O O O O Mo Mo Mo O O O O O O O O O O Mo O", "tags": "1110100110100011111010010000001110010101011001001011010100111100100011102221121221221211112211121112121211212121221211222122212121112122121212211111111111111111111111111111111", "positions_angstrom": [[2.742, 5.818, 10.169], [3.559, 1.879, 12.048], [4.298, 0.353, 9.948], [3.048, 6.274, 8.671], [6.056, 6.284, 10.223], [3.704, 4.766, 6.205], [3.866, 1.414, 7.716], [4.087, 0.418, 11.564], [0.501, 9.022, 12.713], [5.513, 8.206, 5.591], [7.036, 5.164, 12.363], [8.765, 9.824, 6.523], [5.03, 0.634, 8.533], [2.208, 0.648, 5.767], [1.851, 8.808, 11.834], [5.475, 10.282, 12.127], [5.674, 7.455, 9.179], [7.929, 9.881, 11.643], [8.519, 1.509, 10.031], [8.962, 6.721, 6.715], [4.533, 6.288, 12.283], [8.94, 5.704, 7.994], [10.147, 10.12, 5.679], [3.056, 5.965, 11.746], [7.987, 1.631, 8.51], [7.657, 6.452, 5.744], [0.04, 3.918, 9.152], [5.44, 9.821, 7.641], [5.764, 9.775, 6.034], [8.961, 4.293, 8.791], [2.999, 9.877, 12.191], [6.491, 9.197, 11.519], [0.857, 1.262, 9.394], [3.611, 1.467, 6.115], [2.461, 5.691, 5.602], [6.071, 6.322, 11.844], [8.666, 0.412, 7.713], [9.037, 0.234, 10.872], [1.766, 6.825, 7.849], [0.785, 10.135, 9.317], [6.324, 6.992, 7.788], [8.19, 4.361, 10.191], [2.608, 3.095, 11.554], [6.371, 1.542, 8.583], [6.106, 6.777, 6.183], [0.44, 8.132, 15.244], [8.414, 3.063, 7.861], [5.112, 5.533, 5.779], [1.671, 9.141, 10.246], [1.471, 6.856, 6.24], [6.192, 8.798, 9.961], [9.806, 9.749, 9.867], [4.819, 0.511, 5.439], [2.798, 4.485, 12.357], [8.879, 8.308, 7.12], [6.23, 2.803, 11.306], [3.632, 4.993, 7.826], [3.628, 3.132, 5.793], [2.186, 7.261, 12.176], [0.965, 2.839, 11.536], [10.15, 9.012, 14.068], [6.564, 7.806, 12.38], [1.202, 9.896, 6.185], [1.726, 8.403, 5.706], [7.42, 3.783, 11.531], [1.096, 9.805, 7.79], [4.09, 7.516, 8.869], [7.354, 10.024, 5.707], [8.615, 3.097, 12.529], [2.608, 3.165, 9.889], [0.994, 2.811, 9.878], [10.402, 6.494, 5.973], [4.124, 9.473, 25.127], [9.381, 9.468, 25.139], [5.271, 0.72, 25.561], [4.216, 8.073, 18.748], [1.802, 4.199, 22.026], [0.345, 2.468, 23.743], [6.137, 7.33, 19.316], [5.596, 5.972, 23.742], [5.267, 4.222, 25.556], [4.032, 7.245, 21.02], [4.12, 5.969, 25.127], [8.127, 2.468, 23.556], [7.866, 3.926, 18.779], [1.462, 0.72, 24.025], [8.537, 3.084, 20.671], [2.332, 5.98, 21.356], [1.187, 2.79, 20.17], [8.128, 7.728, 18.757], [0.348, 9.469, 23.744], [8.122, 5.971, 23.556], [2.172, 0.591, 21.729], [7.535, 9.58, 19.426], [6.401, 4.4, 21.972], [1.457, 7.718, 24.021], [5.828, 6.182, 21.051], [2.818, 2.499, 21.309], [6.786, 7.744, 21.891], [2.831, 0.724, 25.5], [0.377, 9.096, 20.099], [0.024, 7.714, 25.554], [3.266, 9.355, 21.441], [5.267, 7.72, 25.558], [1.556, 7.924, 21.803], [6.889, 0.625, 21.94], [8.085, 0.72, 25.518], [5.137, 0.961, 18.852], [4.122, 2.469, 25.129], [3.379, 9.361, 14.921], [2.87, 5.966, 23.538], [7.762, 1.85, 14.644], [1.458, 4.218, 24.022], [2.876, 9.48, 23.539], [0.408, 5.51, 17.122], [5.602, 9.473, 23.748], [6.66, 2.503, 21.313], [9.258, 8.011, 20.542], [2.827, 4.221, 25.495], [9.379, 2.465, 25.139], [0.342, 5.967, 23.739], [3.754, 4.712, 20.494], [8.082, 7.72, 25.512], [6.712, 4.22, 24.038], [0.024, 4.217, 25.557], [1.243, 10.036, 16.747], [2.874, 2.467, 23.538], [6.81, 1.98, 19.335], [2.828, 7.722, 25.49], [9.737, 0.049, 21.124], [7.917, 9.447, 21.348], [5.099, 1.01, 14.555], [9.376, 5.966, 25.138], [4.739, 9.798, 20.176], [8.081, 4.219, 25.512], [8.131, 9.477, 23.557], [10.037, 1.847, 20.122], [0.028, 0.717, 25.559], [4.796, 3.104, 17.987], [6.716, 0.721, 24.042], [2.401, 8.888, 19.646], [5.601, 2.47, 23.748], [6.712, 7.721, 24.039], [2.53, 4.237, 18.246], [4.776, 9.544, 17.589], [1.021, 8.36, 16.874], [9.951, 0.854, 12.061], [8.812, 8.04, 13.934], [9.826, 3.293, 18.53], [4.62, 10.244, 15.629], [1.152, 2.464, 17.122], [4.393, 4.532, 18.751], [1.914, 1.062, 17.68], [9.666, 10.494, 14.471], [0.491, 0.404, 18.953], [8.001, 7.889, 16.714], [4.717, 2.083, 20.804], [2.498, 7.74, 17.312], [0.093, 2.592, 14.35], [10.357, 8.277, 18.24], [6.463, 2.471, 15.757], [0.816, 4.545, 18.441], [7.362, 7.79, 15.049], [6.678, 6.271, 14.922], [5.363, 3.541, 15.09], [4.361, 6.06, 18.022], [3.05, 1.34, 19.103], [6.1, 9.06, 15.104], [8.482, 5.768, 18.876], [3.341, 0.959, 16.574], [1.011, 5.753, 19.814], [6.089, 4.719, 19.518], [6.003, 1.079, 16.92], [9.367, 1.783, 13.567], [7.45, 3.515, 16.861]]}, "structure_after_r2SCAN": {"cell_angstrom": [10.5, 10.5, 31.0], "elements": "O O O Si O Si O Si O O O Si Si O Si O Si O O Si O O O Si Si O O O Si Si O Si O Si O Si O Si O Si O O Si O Si O O O O Si O O O O O O O O O O Si O Si O Si O O O O O Si O Hf Hf O Hf O O O O O O Hf O Hf Hf O Hf O Hf O O O O O Hf Hf Hf O O Hf O Hf O O O O Hf Hf O O O Hf O O O Hf O O Hf O O O Hf O O O O O O Hf O Hf O O O Hf O O Hf O O Hf O O V O O O Mo O V Mo O O O O O O O Mo Mo Mo O O O O O O O O O O Mo O", "tags": "1110100110100011111010010000001110010101011001001011010100111100100011102221121221221211112211121112121211212121221211222122212121112122121212211111111111111111111111111111111", "positions_angstrom": [[2.739, 5.841, 10.179], [3.555, 1.884, 12.048], [4.307, 0.361, 9.954], [3.048, 6.274, 8.671], [6.059, 6.325, 10.246], [3.704, 4.766, 6.205], [3.866, 1.414, 7.716], [4.131, 0.439, 11.57], [0.605, 9.146, 12.824], [5.513, 8.206, 5.591], [7.079, 5.259, 12.389], [8.765, 9.824, 6.523], [5.03, 0.634, 8.533], [2.208, 0.648, 5.767], [1.897, 8.85, 11.868], [5.538, 10.359, 12.137], [5.679, 7.475, 9.178], [7.972, 9.888, 11.652], [8.515, 1.53, 10.035], [8.962, 6.721, 6.715], [4.538, 6.322, 12.297], [8.94, 5.704, 7.994], [10.147, 10.12, 5.679], [3.062, 5.991, 11.753], [7.987, 1.631, 8.51], [7.657, 6.452, 5.744], [0.04, 3.918, 9.152], [5.44, 9.821, 7.641], [5.764, 9.775, 6.034], [8.961, 4.293, 8.791], [3.101, 9.85, 12.224], [6.518, 9.238, 11.515], [0.88, 1.289, 9.364], [3.611, 1.467, 6.115], [2.461, 5.691, 5.602], [6.083, 6.391, 11.868], [8.666, 0.412, 7.713], [9.049, 0.271, 10.88], [1.766, 6.825, 7.849], [0.802, 10.162, 9.315], [6.324, 6.992, 7.788], [8.18, 4.393, 10.184], [2.633, 3.111, 11.533], [6.371, 1.542, 8.583], [6.106, 6.777, 6.183], [0.656, 8.664, 15.448], [8.414, 3.063, 7.861], [5.112, 5.533, 5.779], [1.684, 9.209, 10.293], [1.471, 6.856, 6.24], [6.194, 8.831, 9.962], [9.828, 9.786, 9.883], [4.819, 0.511, 5.439], [2.818, 4.498, 12.346], [8.879, 8.308, 7.12], [6.321, 2.828, 11.486], [3.632, 4.993, 7.826], [3.628, 3.132, 5.793], [2.176, 7.284, 12.189], [0.993, 2.856, 11.506], [10.296, 9.318, 14.188], [6.563, 7.873, 12.4], [1.202, 9.896, 6.185], [1.726, 8.403, 5.706], [7.461, 3.867, 11.566], [1.096, 9.805, 7.79], [4.09, 7.516, 8.869], [7.354, 10.024, 5.707], [8.777, 3.308, 12.508], [2.637, 3.187, 9.874], [1.023, 2.831, 9.85], [10.402, 6.494, 5.973], [4.391, 10.362, 25.33], [9.648, 10.357, 25.342], [5.538, 1.609, 25.764], [4.452, 8.941, 18.938], [2.142, 5.109, 22.201], [0.611, 3.357, 23.946], [6.358, 8.137, 19.524], [5.863, 6.861, 23.945], [5.534, 5.111, 25.759], [4.303, 8.258, 21.374], [4.387, 6.858, 25.33], [8.394, 3.357, 23.759], [8.042, 4.737, 18.879], [1.729, 1.609, 24.228], [8.601, 3.851, 20.7], [2.602, 6.927, 21.611], [1.092, 3.523, 20.686], [8.386, 8.547, 18.989], [0.614, 10.358, 23.947], [8.389, 6.86, 23.759], [2.35, 1.415, 21.991], [7.828, 10.39, 19.619], [6.646, 5.258, 22.141], [1.724, 8.607, 24.224], [6.032, 7.025, 21.246], [2.885, 3.292, 21.52], [6.995, 8.624, 22.099], [3.098, 1.613, 25.703], [0.595, 9.878, 20.353], [0.291, 8.603, 25.757], [3.529, 10.233, 21.63], [5.533, 8.609, 25.761], [1.789, 8.851, 22.026], [7.095, 1.523, 22.111], [8.352, 1.609, 25.721], [5.126, 1.899, 18.858], [4.388, 3.358, 25.332], [3.557, 10.172, 15.068], [3.136, 6.855, 23.741], [8.162, 2.334, 14.829], [1.725, 5.107, 24.225], [3.142, 10.37, 23.742], [0.712, 6.592, 17.435], [5.869, 10.362, 23.951], [6.723, 3.357, 21.413], [9.47, 8.82, 20.81], [3.094, 5.11, 25.698], [9.646, 3.354, 25.342], [0.609, 6.856, 23.942], [4.121, 5.902, 20.693], [8.348, 8.609, 25.716], [6.979, 5.109, 24.241], [0.29, 5.106, 25.76], [1.368, 10.753, 16.86], [3.141, 3.356, 23.741], [6.81, 2.833, 19.423], [3.094, 8.611, 25.693], [9.953, 0.854, 21.344], [8.112, 10.296, 21.556], [5.405, 1.636, 14.663], [9.643, 6.855, 25.341], [4.895, 10.755, 20.25], [8.348, 5.108, 25.715], [8.398, 10.366, 23.76], [10.085, 2.561, 20.237], [0.295, 1.606, 25.762], [4.806, 4.015, 18.116], [6.983, 1.61, 24.245], [2.622, 9.725, 19.838], [5.868, 3.359, 23.952], [6.978, 8.61, 24.242], [2.526, 5.063, 18.798], [5.122, 10.223, 17.693], [1.199, 9.053, 17.065], [9.954, 0.925, 12.059], [8.941, 8.339, 14.176], [10.091, 4.218, 18.671], [4.862, 10.941, 15.779], [1.347, 3.123, 17.122], [4.568, 5.44, 18.946], [2.025, 1.766, 17.817], [9.78, 10.798, 14.523], [0.626, 1.182, 19.097], [8.219, 8.591, 16.945], [4.774, 3.07, 20.946], [2.721, 8.597, 17.518], [0.442, 2.762, 14.16], [10.562, 9.086, 18.484], [6.852, 3.107, 15.81], [0.866, 5.617, 18.811], [7.507, 8.349, 15.33], [6.77, 6.851, 15.354], [5.797, 4.164, 15.059], [4.514, 6.9, 18.134], [3.048, 2.231, 19.319], [6.281, 9.662, 15.254], [8.77, 6.552, 19.086], [3.664, 1.603, 16.944], [1.113, 6.8, 20.191], [6.28, 5.531, 19.635], [6.201, 1.891, 17.042], [9.596, 2.034, 13.512], [7.74, 4.189, 16.976]]}, "run_times": ["melt and quench of 2 cells with the learned potential PET-MAD, 64 runs (175 atoms): 3,344 to 6,126 s each on 4 vCPUs (AMD EPYC, Intel Xeon).", "r²SCAN relaxation, 128 runs (175 atoms): 108 to 1,922 s each on 16 vCPUs (AMD EPYC, Intel Xeon).", "HSE06 single point, 3 runs (175 atoms): 608 to 1,364 s each on 16 vCPUs (AMD EPYC, Intel Xeon)."]}